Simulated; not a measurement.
{"series": "On ScF₃(100) at its sixfold site, one Sc atom takes one CH₃ after another", "what_changes": "their number", "about": "These values are gathered from the members' own records, and the series may have further members that aren't given here. A pair of members is compared in the methods that have both. The methods disagree on it if two put it in opposite orders, each by more than any stated margin, and it's otherwise too close to tell if one is within that margin. Signs are counted likewise. A percentage is null where the mean size is within the margin. Agreement between methods doesn't show that they're right.", "quantities": [{"quantity": "the energy to take up the last ligand from its acid, in eV", "methods_and_checks": ["A model of a step in thermal atomic layer etching. Materials and reagents are varied systematically, so this pair needn't be a known or workable etch. Each value is the energy of its equation's right side less the left, so a large positive one is a very unfavourable step. What isn't in square brackets is a gas. Each gas is the one written molecule, though some would condense or form dimers, as those of Al and Ga do strongly. Plane-wave PAW DFT, with no zero-point terms. Learned potentials proposed the structures, r²SCAN+rVV10 converged them, and any other method is a single point on those. RPBE has no dispersion term, so can put a state that dispersion binds, as it does a large adsorbed molecule, far too high. This sort missed our check against the temperatures at which chlorosilanes and TiCl₄ begin to etch fluoride powders, which tests only an order. Over 17 cases, the energy of an atom's whole removal from one flat face in r²SCAN+rVV10 put 28 of 38 like pairs (74%) in the measured order, where the mark was 75% and chance gives 50%. Those cases rest on seven slabs, and no other ligand or sort of surface was tested. With two or more ligands on the atom, one search alone can miss a far lower form. "], "members": [{"member": "1", "note": "[surface] + CH₄ → [Sc with 1 CH₃] + HF. Its own record lists a doubt.", "r²SCAN+rVV10": 2.71, "HSE06-D3(BJ)": 2.55, "rev-vdW-DF2": 2.64, "RPBE": 2.62, "ωB97M-V": 2.61}, {"member": "2", "note": "[Sc with 1 CH₃] + CH₄ → [Sc with 2 CH₃] + HF. With 2 CH₃, a form with a ligand on a neighbouring atom may lie lower. Its own record lists a doubt.", "r²SCAN+rVV10": 2.94, "HSE06-D3(BJ)": 2.97, "rev-vdW-DF2": 2.96, "RPBE": 3.35, "ωB97M-V": 2.88}, {"member": "3", "note": "[Sc with 2 CH₃] + CH₄ → [Sc with 3 CH₃] + HF. With 2 CH₃, a form with a ligand on a neighbouring atom may lie lower. With 3 CH₃, a form with a ligand on a neighbouring atom may lie lower. With 3 CH₃, a ligand is mainly bonded to a neighbouring Sc atom. Its own record lists a doubt.", "r²SCAN+rVV10": 2.85, "HSE06-D3(BJ)": 2.85, "rev-vdW-DF2": 2.88, "RPBE": 3.41, "ωB97M-V": 2.91}], "agreement": {"margin": 0.03, "all methods but RPBE": {"on_each_member's_sign": {"agree": 3, "disagree": 0}, "on_each_pair's_order": {"agree": 2, "disagree": 0, "too_close_to_tell": 1}}, "all methods": {"on_each_member's_sign": {"agree": 3, "disagree": 0}, "on_each_pair's_order": {"agree": 2, "disagree": 1}}, "HSE06-D3(BJ) against r²SCAN+rVV10": {"on_each_member's_sign": {"agree": 3, "disagree": 0}, "on_each_pair's_order": {"agree": 3, "disagree": 0}, "mean_difference": -0.0433, "mean_absolute_difference_as_percent_of_the_mean_size": 2.2, "mean_absolute_difference_in_changes_between_members_as_percent_of_their_mean_size": 82.6}, "rev-vdW-DF2 against r²SCAN+rVV10": {"on_each_member's_sign": {"agree": 3, "disagree": 0}, "on_each_pair's_order": {"agree": 3, "disagree": 0}, "mean_difference": -0.00667, "mean_absolute_difference_as_percent_of_the_mean_size": 1.4, "mean_absolute_difference_in_changes_between_members_as_percent_of_their_mean_size": 43.5}, "ωB97M-V against r²SCAN+rVV10": {"on_each_member's_sign": {"agree": 3, "disagree": 0}, "on_each_pair's_order": {"agree": 2, "disagree": 0, "too_close_to_tell": 1}, "mean_difference": -0.0333, "mean_absolute_difference_as_percent_of_the_mean_size": 2.6, "mean_absolute_difference_in_changes_between_members_as_percent_of_their_mean_size": 69.6}, "RPBE against r²SCAN+rVV10": {"on_each_member's_sign": {"agree": 3, "disagree": 0}, "on_each_pair's_order": {"agree": 2, "disagree": 1}, "mean_difference": 0.293, "mean_absolute_difference_as_percent_of_the_mean_size": 12.5, "mean_absolute_difference_in_changes_between_members_as_percent_of_their_mean_size": 282.6}}}, {"quantity": "the energy for the atom to leave with its ligands, in eV", "methods_and_checks": ["A model of a step in thermal atomic layer etching. Materials and reagents are varied systematically, so this pair needn't be a known or workable etch. Each value is the energy of its equation's right side less the left, so a large positive one is a very unfavourable step. What isn't in square brackets is a gas. Each gas is the one written molecule, though some would condense or form dimers, as those of Al and Ga do strongly. Plane-wave PAW DFT, with no zero-point terms. Learned potentials proposed the structures, r²SCAN+rVV10 converged them, and any other method is a single point on those. RPBE has no dispersion term, so can put a state that dispersion binds, as it does a large adsorbed molecule, far too high. This sort missed our check against the temperatures at which chlorosilanes and TiCl₄ begin to etch fluoride powders, which tests only an order. Over 17 cases, the energy of an atom's whole removal from one flat face in r²SCAN+rVV10 put 28 of 38 like pairs (74%) in the measured order, where the mark was 75% and chance gives 50%. Those cases rest on seven slabs, and no other ligand or sort of surface was tested. With two or more ligands on the atom, one search alone can miss a far lower form. "], "members": [{"member": "1", "note": "[Sc with 1 CH₃] → [vacancy] + ScF₂(CH₃). Its own record lists a doubt.", "r²SCAN+rVV10": 4.53, "HSE06-D3(BJ)": 5.06, "rev-vdW-DF2": 4.32, "RPBE": 4.15, "ωB97M-V": 4.55}, {"member": "2", "note": "[Sc with 2 CH₃] → [vacancy] + ScF(CH₃)₂. With 2 CH₃, a form with a ligand on a neighbouring atom may lie lower. Its own record lists a doubt.", "r²SCAN+rVV10": 4.31, "HSE06-D3(BJ)": 4.68, "rev-vdW-DF2": 4.03, "RPBE": 3.45, "ωB97M-V": 4.32}, {"member": "3", "note": "[Sc with 3 CH₃] → [vacancy] + Sc(CH₃)₃. With 3 CH₃, a form with a ligand on a neighbouring atom may lie lower. With 3 CH₃, a ligand is mainly bonded to a neighbouring Sc atom. Its own record lists a doubt.", "r²SCAN+rVV10": 4.23, "HSE06-D3(BJ)": 4.49, "rev-vdW-DF2": 3.87, "RPBE": 2.73, "ωB97M-V": 4.11}], "agreement": {"margin": 0.03, "all methods but RPBE": {"on_each_member's_sign": {"agree": 3, "disagree": 0}, "on_each_pair's_order": {"agree": 3, "disagree": 0}}, "all methods": {"on_each_member's_sign": {"agree": 3, "disagree": 0}, "on_each_pair's_order": {"agree": 3, "disagree": 0}}, "HSE06-D3(BJ) against r²SCAN+rVV10": {"on_each_member's_sign": {"agree": 3, "disagree": 0}, "on_each_pair's_order": {"agree": 3, "disagree": 0}, "mean_difference": 0.387, "mean_absolute_difference_as_percent_of_the_mean_size": 8.9, "mean_absolute_difference_in_changes_between_members_as_percent_of_their_mean_size": 90.0}, "rev-vdW-DF2 against r²SCAN+rVV10": {"on_each_member's_sign": {"agree": 3, "disagree": 0}, "on_each_pair's_order": {"agree": 3, "disagree": 0}, "mean_difference": -0.283, "mean_absolute_difference_as_percent_of_the_mean_size": 6.5, "mean_absolute_difference_in_changes_between_members_as_percent_of_their_mean_size": 50.0}, "ωB97M-V against r²SCAN+rVV10": {"on_each_member's_sign": {"agree": 3, "disagree": 0}, "on_each_pair's_order": {"agree": 3, "disagree": 0}, "mean_difference": -0.03, "mean_absolute_difference_as_percent_of_the_mean_size": 1.1, "mean_absolute_difference_in_changes_between_members_as_percent_of_their_mean_size": 46.7}, "RPBE against r²SCAN+rVV10": {"on_each_member's_sign": {"agree": 3, "disagree": 0}, "on_each_pair's_order": {"agree": 3, "disagree": 0}, "mean_difference": -0.913, "mean_absolute_difference_as_percent_of_the_mean_size": 21.0, "mean_absolute_difference_in_changes_between_members_as_percent_of_their_mean_size": 373.3}}}, {"quantity": "the energy of the whole removal from this site, in eV", "methods_and_checks": ["A model of a step in thermal atomic layer etching. Materials and reagents are varied systematically, so this pair needn't be a known or workable etch. Each value is the energy of its equation's right side less the left, so a large positive one is a very unfavourable step. What isn't in square brackets is a gas. Each gas is the one written molecule, though some would condense or form dimers, as those of Al and Ga do strongly. Plane-wave PAW DFT, with no zero-point terms. Learned potentials proposed the structures, r²SCAN+rVV10 converged them, and any other method is a single point on those. RPBE has no dispersion term, so can put a state that dispersion binds, as it does a large adsorbed molecule, far too high. This sort missed our check against the temperatures at which chlorosilanes and TiCl₄ begin to etch fluoride powders, which tests only an order. Over 17 cases, the energy of an atom's whole removal from one flat face in r²SCAN+rVV10 put 28 of 38 like pairs (74%) in the measured order, where the mark was 75% and chance gives 50%. Those cases rest on seven slabs, and no other ligand or sort of surface was tested. With two or more ligands on the atom, one search alone can miss a far lower form. "], "members": [{"member": "1", "note": "[surface] + CH₄ → [vacancy] + ScF₂(CH₃) + HF. Its own record lists a doubt.", "r²SCAN+rVV10": 7.23, "HSE06-D3(BJ)": 7.6, "rev-vdW-DF2": 6.96, "RPBE": 6.77, "ωB97M-V": 7.16}, {"member": "2", "note": "[surface] + 2 CH₄ → [vacancy] + ScF(CH₃)₂ + 2 HF. Its own record lists a doubt.", "r²SCAN+rVV10": 9.95, "HSE06-D3(BJ)": 10.21, "rev-vdW-DF2": 9.63, "RPBE": 9.42, "ωB97M-V": 9.81}, {"member": "3", "note": "[surface] + 3 CH₄ → [vacancy] + Sc(CH₃)₃ + 3 HF. Its own record lists a doubt.", "r²SCAN+rVV10": 12.72, "HSE06-D3(BJ)": 12.86, "rev-vdW-DF2": 12.35, "RPBE": 12.11, "ωB97M-V": 12.52}], "agreement": {"margin": 0.03, "all methods but RPBE": {"on_each_member's_sign": {"agree": 3, "disagree": 0}, "on_each_pair's_order": {"agree": 3, "disagree": 0}}, "all methods": {"on_each_member's_sign": {"agree": 3, "disagree": 0}, "on_each_pair's_order": {"agree": 3, "disagree": 0}}, "HSE06-D3(BJ) against r²SCAN+rVV10": {"on_each_member's_sign": {"agree": 3, "disagree": 0}, "on_each_pair's_order": {"agree": 3, "disagree": 0}, "mean_difference": 0.257, "mean_absolute_difference_as_percent_of_the_mean_size": 2.6, "mean_absolute_difference_in_changes_between_members_as_percent_of_their_mean_size": 4.2}, "rev-vdW-DF2 against r²SCAN+rVV10": {"on_each_member's_sign": {"agree": 3, "disagree": 0}, "on_each_pair's_order": {"agree": 3, "disagree": 0}, "mean_difference": -0.32, "mean_absolute_difference_as_percent_of_the_mean_size": 3.2, "mean_absolute_difference_in_changes_between_members_as_percent_of_their_mean_size": 1.8}, "ωB97M-V against r²SCAN+rVV10": {"on_each_member's_sign": {"agree": 3, "disagree": 0}, "on_each_pair's_order": {"agree": 3, "disagree": 0}, "mean_difference": -0.137, "mean_absolute_difference_as_percent_of_the_mean_size": 1.4, "mean_absolute_difference_in_changes_between_members_as_percent_of_their_mean_size": 2.4}, "RPBE against r²SCAN+rVV10": {"on_each_member's_sign": {"agree": 3, "disagree": 0}, "on_each_pair's_order": {"agree": 3, "disagree": 0}, "mean_difference": -0.533, "mean_absolute_difference_as_percent_of_the_mean_size": 5.4, "mean_absolute_difference_in_changes_between_members_as_percent_of_their_mean_size": 2.7}}}, {"quantity": "the energy of the whole removal from the bulk crystal, in eV", "methods_and_checks": ["A model of a step in thermal atomic layer etching. Materials and reagents are varied systematically, so this pair needn't be a known or workable etch. Each value is the energy of its equation's right side less the left, so a large positive one is a very unfavourable step. What isn't in square brackets is a gas. Each gas is the one written molecule, though some would condense or form dimers, as those of Al and Ga do strongly. Plane-wave PAW DFT, with no zero-point terms. Learned potentials proposed the structures, r²SCAN+rVV10 converged them, and any other method is a single point on those. RPBE has no dispersion term, so can put a state that dispersion binds, as it does a large adsorbed molecule, far too high. This sort missed our check against the temperatures at which chlorosilanes and TiCl₄ begin to etch fluoride powders, which tests only an order. Over 17 cases, the energy of an atom's whole removal from one flat face in r²SCAN+rVV10 put 28 of 38 like pairs (74%) in the measured order, where the mark was 75% and chance gives 50%. Those cases rest on seven slabs, and no other ligand or sort of surface was tested. With two or more ligands on the atom, one search alone can miss a far lower form. "], "members": [{"member": "1", "note": "[Sc's share of the crystal] + CH₄ → ScF₂(CH₃) + HF. Its own record lists a doubt.", "r²SCAN+rVV10": 6.42, "HSE06-D3(BJ)": 6.23, "rev-vdW-DF2": 5.89, "RPBE": 5.05, "ωB97M-V": 6.35}, {"member": "2", "note": "[Sc's share of the crystal] + 2 CH₄ → ScF(CH₃)₂ + 2 HF. Its own record lists a doubt.", "r²SCAN+rVV10": 9.14, "HSE06-D3(BJ)": 8.83, "rev-vdW-DF2": 8.55, "RPBE": 7.7, "ωB97M-V": 9.0}, {"member": "3", "note": "[Sc's share of the crystal] + 3 CH₄ → Sc(CH₃)₃ + 3 HF. Its own record lists a doubt.", "r²SCAN+rVV10": 11.91, "HSE06-D3(BJ)": 11.48, "rev-vdW-DF2": 11.28, "RPBE": 10.4, "ωB97M-V": 11.71}], "agreement": {"margin": 0.03, "all methods but RPBE": {"on_each_member's_sign": {"agree": 3, "disagree": 0}, "on_each_pair's_order": {"agree": 3, "disagree": 0}}, "all methods": {"on_each_member's_sign": {"agree": 3, "disagree": 0}, "on_each_pair's_order": {"agree": 3, "disagree": 0}}, "HSE06-D3(BJ) against r²SCAN+rVV10": {"on_each_member's_sign": {"agree": 3, "disagree": 0}, "on_each_pair's_order": {"agree": 3, "disagree": 0}, "mean_difference": -0.31, "mean_absolute_difference_as_percent_of_the_mean_size": 3.4, "mean_absolute_difference_in_changes_between_members_as_percent_of_their_mean_size": 4.4}, "rev-vdW-DF2 against r²SCAN+rVV10": {"on_each_member's_sign": {"agree": 3, "disagree": 0}, "on_each_pair's_order": {"agree": 3, "disagree": 0}, "mean_difference": -0.583, "mean_absolute_difference_as_percent_of_the_mean_size": 6.4, "mean_absolute_difference_in_changes_between_members_as_percent_of_their_mean_size": 1.8}, "ωB97M-V against r²SCAN+rVV10": {"on_each_member's_sign": {"agree": 3, "disagree": 0}, "on_each_pair's_order": {"agree": 3, "disagree": 0}, "mean_difference": -0.137, "mean_absolute_difference_as_percent_of_the_mean_size": 1.5, "mean_absolute_difference_in_changes_between_members_as_percent_of_their_mean_size": 2.4}, "RPBE against r²SCAN+rVV10": {"on_each_member's_sign": {"agree": 3, "disagree": 0}, "on_each_pair's_order": {"agree": 3, "disagree": 0}, "mean_difference": -1.44, "mean_absolute_difference_as_percent_of_the_mean_size": 15.7, "mean_absolute_difference_in_changes_between_members_as_percent_of_their_mean_size": 2.6}}}, {"quantity": "the energy to take up the last ligand from another reagent, in eV", "methods_and_checks": ["A model of a step in thermal atomic layer etching. Materials and reagents are varied systematically, so this pair needn't be a known or workable etch. Each value is the energy of its equation's right side less the left, so a large positive one is a very unfavourable step. What isn't in square brackets is a gas. Each gas is the one written molecule, though some would condense or form dimers, as those of Al and Ga do strongly. Plane-wave PAW DFT, with no zero-point terms. Learned potentials proposed the structures, r²SCAN+rVV10 converged them, and any other method is a single point on those. RPBE has no dispersion term, so can put a state that dispersion binds, as it does a large adsorbed molecule, far too high. This sort missed our check against the temperatures at which chlorosilanes and TiCl₄ begin to etch fluoride powders, which tests only an order. Over 17 cases, the energy of an atom's whole removal from one flat face in r²SCAN+rVV10 put 28 of 38 like pairs (74%) in the measured order, where the mark was 75% and chance gives 50%. Those cases rest on seven slabs, and no other ligand or sort of surface was tested. With two or more ligands on the atom, one search alone can miss a far lower form. "], "members": [{"member": "1", "note": "[surface] + Al(CH₃)₃ → [Sc with 1 CH₃] + AlF(CH₃)₂. Its own record lists a doubt.", "r²SCAN+rVV10": 0.54, "HSE06-D3(BJ)": 0.51, "rev-vdW-DF2": 0.53, "RPBE": 0.56, "ωB97M-V": 0.49}, {"member": "2", "note": "[Sc with 1 CH₃] + Al(CH₃)₃ → [Sc with 2 CH₃] + AlF(CH₃)₂. With 2 CH₃, a form with a ligand on a neighbouring atom may lie lower. Its own record lists a doubt.", "r²SCAN+rVV10": 0.77, "HSE06-D3(BJ)": 0.94, "rev-vdW-DF2": 0.86, "RPBE": 1.29, "ωB97M-V": 0.77}, {"member": "3", "note": "[Sc with 2 CH₃] + Al(CH₃)₃ → [Sc with 3 CH₃] + AlF(CH₃)₂. With 2 CH₃, a form with a ligand on a neighbouring atom may lie lower. With 3 CH₃, a form with a ligand on a neighbouring atom may lie lower. With 3 CH₃, a ligand is mainly bonded to a neighbouring Sc atom. Its own record lists a doubt.", "r²SCAN+rVV10": 0.68, "HSE06-D3(BJ)": 0.81, "rev-vdW-DF2": 0.78, "RPBE": 1.35, "ωB97M-V": 0.8}], "agreement": {"margin": 0.03, "all methods but RPBE": {"on_each_member's_sign": {"agree": 3, "disagree": 0}, "on_each_pair's_order": {"agree": 2, "disagree": 0, "too_close_to_tell": 1}}, "all methods": {"on_each_member's_sign": {"agree": 3, "disagree": 0}, "on_each_pair's_order": {"agree": 2, "disagree": 1}}, "HSE06-D3(BJ) against r²SCAN+rVV10": {"on_each_member's_sign": {"agree": 3, "disagree": 0}, "on_each_pair's_order": {"agree": 3, "disagree": 0}, "mean_difference": 0.09, "mean_absolute_difference_as_percent_of_the_mean_size": 16.6, "mean_absolute_difference_in_changes_between_members_as_percent_of_their_mean_size": 87.0}, "rev-vdW-DF2 against r²SCAN+rVV10": {"on_each_member's_sign": {"agree": 3, "disagree": 0}, "on_each_pair's_order": {"agree": 3, "disagree": 0}, "mean_difference": 0.06, "mean_absolute_difference_as_percent_of_the_mean_size": 10.1, "mean_absolute_difference_in_changes_between_members_as_percent_of_their_mean_size": 47.8}, "ωB97M-V against r²SCAN+rVV10": {"on_each_member's_sign": {"agree": 3, "disagree": 0}, "on_each_pair's_order": {"agree": 2, "disagree": 0, "too_close_to_tell": 1}, "mean_difference": 0.0233, "mean_absolute_difference_as_percent_of_the_mean_size": 8.5, "mean_absolute_difference_in_changes_between_members_as_percent_of_their_mean_size": 73.9}, "RPBE against r²SCAN+rVV10": {"on_each_member's_sign": {"agree": 3, "disagree": 0}, "on_each_pair's_order": {"agree": 2, "disagree": 1}, "mean_difference": 0.403, "mean_absolute_difference_as_percent_of_the_mean_size": 60.8, "mean_absolute_difference_in_changes_between_members_as_percent_of_their_mean_size": 282.6}}}, {"quantity": "the energy of the whole removal from this site by that reagent, in eV", "methods_and_checks": ["A model of a step in thermal atomic layer etching. Materials and reagents are varied systematically, so this pair needn't be a known or workable etch. Each value is the energy of its equation's right side less the left, so a large positive one is a very unfavourable step. What isn't in square brackets is a gas. Each gas is the one written molecule, though some would condense or form dimers, as those of Al and Ga do strongly. Plane-wave PAW DFT, with no zero-point terms. Learned potentials proposed the structures, r²SCAN+rVV10 converged them, and any other method is a single point on those. RPBE has no dispersion term, so can put a state that dispersion binds, as it does a large adsorbed molecule, far too high. This sort missed our check against the temperatures at which chlorosilanes and TiCl₄ begin to etch fluoride powders, which tests only an order. Over 17 cases, the energy of an atom's whole removal from one flat face in r²SCAN+rVV10 put 28 of 38 like pairs (74%) in the measured order, where the mark was 75% and chance gives 50%. Those cases rest on seven slabs, and no other ligand or sort of surface was tested. With two or more ligands on the atom, one search alone can miss a far lower form. "], "members": [{"member": "1", "note": "[surface] + Al(CH₃)₃ → [vacancy] + ScF₂(CH₃) + AlF(CH₃)₂. Its own record lists a doubt.", "r²SCAN+rVV10": 5.06, "HSE06-D3(BJ)": 5.56, "rev-vdW-DF2": 4.86, "RPBE": 4.71, "ωB97M-V": 5.04}, {"member": "2", "note": "[surface] + 2 Al(CH₃)₃ → [vacancy] + ScF(CH₃)₂ + 2 AlF(CH₃)₂. Its own record lists a doubt.", "r²SCAN+rVV10": 5.61, "HSE06-D3(BJ)": 6.13, "rev-vdW-DF2": 5.42, "RPBE": 5.3, "ωB97M-V": 5.58}, {"member": "3", "note": "[surface] + 3 Al(CH₃)₃ → [vacancy] + Sc(CH₃)₃ + 3 AlF(CH₃)₂. Its own record lists a doubt.", "r²SCAN+rVV10": 6.21, "HSE06-D3(BJ)": 6.74, "rev-vdW-DF2": 6.04, "RPBE": 5.93, "ωB97M-V": 6.17}], "agreement": {"margin": 0.03, "all methods but RPBE": {"on_each_member's_sign": {"agree": 3, "disagree": 0}, "on_each_pair's_order": {"agree": 3, "disagree": 0}}, "all methods": {"on_each_member's_sign": {"agree": 3, "disagree": 0}, "on_each_pair's_order": {"agree": 3, "disagree": 0}}, "HSE06-D3(BJ) against r²SCAN+rVV10": {"on_each_member's_sign": {"agree": 3, "disagree": 0}, "on_each_pair's_order": {"agree": 3, "disagree": 0}, "mean_difference": 0.517, "mean_absolute_difference_as_percent_of_the_mean_size": 9.2, "mean_absolute_difference_in_changes_between_members_as_percent_of_their_mean_size": 2.6}, "rev-vdW-DF2 against r²SCAN+rVV10": {"on_each_member's_sign": {"agree": 3, "disagree": 0}, "on_each_pair's_order": {"agree": 3, "disagree": 0}, "mean_difference": -0.187, "mean_absolute_difference_as_percent_of_the_mean_size": 3.3, "mean_absolute_difference_in_changes_between_members_as_percent_of_their_mean_size": 2.6}, "ωB97M-V against r²SCAN+rVV10": {"on_each_member's_sign": {"agree": 3, "disagree": 0}, "on_each_pair's_order": {"agree": 3, "disagree": 0}, "mean_difference": -0.03, "mean_absolute_difference_as_percent_of_the_mean_size": 0.5, "mean_absolute_difference_in_changes_between_members_as_percent_of_their_mean_size": 1.7}, "RPBE against r²SCAN+rVV10": {"on_each_member's_sign": {"agree": 3, "disagree": 0}, "on_each_pair's_order": {"agree": 3, "disagree": 0}, "mean_difference": -0.313, "mean_absolute_difference_as_percent_of_the_mean_size": 5.6, "mean_absolute_difference_in_changes_between_members_as_percent_of_their_mean_size": 6.1}}}]}